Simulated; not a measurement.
{"formula": "NbNiRh2", "space_group": "P4/mmm", "property": "Bader charges", "method": {"name": "r²SCAN, with Bader's analysis of the density", "program": "our DFT code", "known_error": "In our tests on over 100 crystals, our DFT code's and VASP's mean charges of an element differed by 0.01 e in the median, and by about 0.3 e at most, in perchlorates, where our DFT code's match a calculation with all the electrons."}, "notes": ["A Bader charge is not an oxidation state: in a salt it's usually smaller, and in an alloy it also counts how the atoms share the space.", "Our own script averages the atoms' charges, and gives any maximum of the density on a bond between two like atoms of a non-metal or metalloid to those atoms.", "Electrons between the atoms, as in an electride, count as an atom's unless the density has a maximum there.", "The remaining notes are on the crystal's structure and ground state.", "r²SCAN can give a metal moments that are too large, or that the real one lacks, and can choose the wrong order."], "values": {"mean_charges_e": {"Nb": 1.45, "Ni": -0.15, "Rh": -0.65}, "mean_basin_volumes_Å3": {"Nb": 12.0, "Ni": 11.6, "Rh": 15.7}}, "structure": {"cell": {"a": 3.862, "c": 3.688}, "sites": [["Nb", "1a", 0, 0, 0], ["Ni", "1c", 0.5, 0.5, 0], ["Rh", "2e", 0, 0.5, 0.5]], "relaxed_in": "r²SCAN", "starting_structure": "a calculated one from the Alexandria database"}, "ground_state": {"method": "r²SCAN", "program": "our DFT code", "energy_above_hull_meV_per_atom": 2, "magnetic_order": "ferromagnetic"}, "run_times": {"this_property": ["Our DFT code, r²SCAN single point with Bader charges (4 atoms, 4,050 k-points, spin-polarised): 60 s on 4 vCPUs (AMD EPYC)."]}}